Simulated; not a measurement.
{"formula": "In(OH)3", "space_group": "R-3", "property": "the gap and the moments in a hybrid functional", "method": {"name": "a hybrid functional, starting from the crystal as relaxed in r²SCAN", "program": "dft", "settings": {"hybrid": "B3LYP"}, "run_in": "B3LYP", "as_run": ["The DFT code calculated the crystal as relaxed in r²SCAN, with no atom moved, in B3LYP, which has 20% exact exchange at every range, with parameters fitted to molecules."], "in_general": "Bands and any moments are made self-consistent in the hybrid from the ground state's magnetic order, with atoms held and without spin–orbit coupling. The less a crystal screens, the more exact exchange it needs. In our tests against 125 nonmagnetic solids' measured gaps, HSE06 was mostly nearer where PBE0 gave under 5 eV, which averaged 0.5 too wide. PBE0 was nearer above. Beyond 6.5 eV both fell short. The DFT code gives the levels and the moments, and our own scripts find the band edges among them.", "caveats": ["The real crystal is cubic, with each H in one of two places at random. This is an ordered model of it."]}, "notes": ["The DFT code calculated the crystal as relaxed in r²SCAN, with no atom moved, in B3LYP, which has 20% exact exchange at every range, with parameters fitted to molecules."], "structure": {"cell": {"a": 11.324, "c": 6.859}, "sites": [["In", "3a", 0, 0, 0], ["In", "9e", 0.5, 0, 0], ["O", "18f", 0.0074, 0.1629, 0.1759], ["O", "18f", 0.0528, 0.2732, 0.6037], ["H", "18f", 0.0235, 0.5992, 0.6505], ["H", "18f", 0.0734, 0.8807, 0.7382]], "relaxed_in": "r²SCAN", "starting_structure": "a calculated one from the Materials Project"}, "values": {"band_gap_by_B3LYP_in_eV": 4.9}, "notes_on_the_results": {"notes": ["Band gap (B3LYP): 4.90 eV, indirect, from the zone-boundary point k = (0, 1, 0.5) to Γ. The least direct gap is 5.02 eV, at Γ. r²SCAN's own gap is 3.57 eV, and its least direct gap is 3.67 eV. Here k is in the reciprocal axes of the conventional cell."]}, "run_times": {"this_calculation": ["B3LYP single point with band energies (28 atoms, 3×3×3 k-mesh, bands at 3 k-points): 17 s on 16 vCPUs (AMD EPYC)."]}}